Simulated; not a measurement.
{"formula": "C16H14FeN6S4", "space_group": "P-1", "property": "electronic permittivity and Born charges", "method": {"name": "HSE06 perturbation theory, with the ions held, on the structure from r²SCAN+rVV10, in its magnetic order", "program": "dft", "known_error": "In our tests of HSE06 on 15 magnetic insulators, beside four in which it gave no value or didn't finish, the electronic permittivity was typically 6% from the measured one, and no crystal's mean error was much over 10%, except in two compounds of Eu, whose values were 20 and 51% too high, but no tested crystal was molecular or hydrogen-bonded or was made of layers or chains."}, "notes": ["The indices and the reflectance, at normal incidence, hold well below the gap and above the vibrations, and the polarisability is by Clausius and Mossotti's relation. A single permittivity is a mean over directions, and the single index and the reflectance follow from the mean electronic permittivity. The principal indices are listed lowest first, and the birefringence is their spread.", "Tensors have x along a and y in the plane of a and b, and a Born tensor is that of the atom at its site's listed position, with a row for each direction of the field. An element's sites are numbered in the structure's order.", "The structure's stability wasn't tested in HSE06.", "The remaining notes are on the crystal's structure and ground state.", "Without a U, the gap in r²SCAN+rVV10 of a compound with moments on an open d shell can be several times too narrow.", "r²SCAN+rVV10 can choose the wrong magnetic order, or give one to a crystal that really has none."], "caution": "Some of these results are doubtful; see the notes after them.", "values": {"electronic_permittivity": 3.1, "refractive_index": 1.76, "principal_refractive_indices": [1.699, 1.709, 1.867], "birefringence": 0.169, "reflectance_below_the_gap": 0.076, "electronic_polarisability_Å3_per_formula_unit": 47.4, "electronic_permittivity_tensor": [[3.4, -0.19, -0.08], [-0.19, 2.96, 0.02], [-0.08, 0.02, 2.93]], "born_charges_e": [{"site": "Fe", "mean": 2.55, "tensor": [[2.67, 0.59, -0.67], [-0.01, 1.85, 0.06], [-0.33, -0.26, 3.12]]}, {"site": "C1", "mean": 0.23, "tensor": [[0.16, -0.53, 0.17], [0.05, 0.34, 0], [0.13, -0.35, 0.2]]}, {"site": "C2", "mean": 1.12, "tensor": [[1.36, -0.32, -1.54], [-0.42, 0.03, 0.46], [-1.88, 0.44, 1.95]]}, {"site": "C3", "mean": -0.33, "tensor": [[-0.57, 0.22, -0.33], [0.14, -0.01, 0.1], [-0.33, 0.2, -0.41]]}, {"site": "C4", "mean": 0.26, "tensor": [[0.21, 0.07, 0.01], [-0.51, 0.29, -0.41], [0.08, -0.12, 0.27]]}, {"site": "C5", "mean": 0.56, "tensor": [[0.54, -0.23, 0.33], [-0.26, 0.76, -0.22], [0.4, -0.28, 0.38]]}, {"site": "C6", "mean": 0.86, "tensor": [[2.46, -0.92, -0.49], [-0.59, 0.15, 0.08], [-0.31, 0.12, -0.04]]}, {"site": "C7", "mean": -0.35, "tensor": [[-0.12, 0.08, 0.07], [0.23, -0.8, 0.22], [-0.04, 0.2, -0.15]]}, {"site": "C8", "mean": -0.06, "tensor": [[-0.02, 0.14, -0.12], [0.15, -0.08, 0.16], [-0.09, 0.13, -0.08]]}, {"site": "N1", "mean": -1.63, "tensor": [[-1.6, 0.24, 1.14], [0.37, -0.88, -0.28], [1.21, -0.16, -2.42]]}, {"site": "N2", "mean": -0.55, "tensor": [[-0.49, 0.46, -0.25], [0.36, -0.72, 0.27], [-0.26, 0.24, -0.45]]}, {"site": "N3", "mean": -1.16, "tensor": [[-2.21, 0.53, 0.34], [0.36, -0.64, 0.01], [0.22, -0.01, -0.62]]}, {"site": "H1", "mean": 0.71, "tensor": [[0.67, -0.42, 0.23], [-0.35, 0.84, -0.23], [0.18, -0.09, 0.63]]}, {"site": "H2", "mean": 0.17, "tensor": [[0.14, 0.01, -0.01], [0.02, 0.2, -0.03], [0, -0.02, 0.18]]}, {"site": "H3", "mean": 0.22, "tensor": [[0.19, 0.05, 0.03], [0.1, 0.27, 0.04], [0.06, 0.08, 0.2]]}, {"site": "H4", "mean": 0.04, "tensor": [[-0.05, -0.04, -0.02], [0.01, 0.07, 0.03], [0.01, 0.12, 0.1]]}, {"site": "H5", "mean": 0.19, "tensor": [[0.22, 0.02, 0.05], [0.01, 0.14, 0.02], [0.14, -0.04, 0.22]]}, {"site": "H6", "mean": 0.25, "tensor": [[0.28, 0.12, 0.06], [0.1, 0.31, 0.08], [-0.02, 0.02, 0.15]]}, {"site": "H7", "mean": 0.05, "tensor": [[0.12, 0.04, 0.01], [-0.01, -0.02, -0.02], [-0.08, -0.04, 0.04]]}, {"site": "S1", "mean": -0.92, "tensor": [[-1.0, 0.05, 0.59], [0.06, -0.49, -0.23], [0.79, -0.2, -1.26]]}, {"site": "S2", "mean": -0.92, "tensor": [[-1.64, 0.16, 0.09], [0.2, -0.68, -0.07], [-0.04, -0.12, -0.43]]}]}, "structure": {"cell": {"a": 5.664, "b": 9.022, "c": 10.509, "alpha": 105.32, "beta": 102.64, "gamma": 102.81}, "sites": [["Fe", "1a", 0, 0, 0], ["C", "2i", 0.0233, 0.4214, 0.7926], ["C", "2i", 0.039, 0.9062, 0.7002], ["C", "2i", 0.1047, 0.4932, 0.2724], ["C", "2i", 0.3438, 0.801, 0.2887], ["C", "2i", 0.3608, 0.5633, 0.3479], ["C", "2i", 0.4153, 0.81, 0.9802], ["C", "2i", 0.4797, 0.7197, 0.3545], ["C", "2i", 0.498, 0.5243, 0.5761], ["N", "2i", 0.0426, 0.0403, 0.2093], ["N", "2i", 0.0988, 0.7288, 0.2178], ["N", "2i", 0.2527, 0.8648, 0.0012], ["H", "2i", 0.0036, 0.7935, 0.1709], ["H", "2i", 0.0052, 0.3722, 0.2639], ["H", "2i", 0.2211, 0.468, 0.8531], ["H", "2i", 0.3009, 0.4938, 0.5776], ["H", "2i", 0.3222, 0.2208, 0.5875], ["H", "2i", 0.4217, 0.9227, 0.2907], ["H", "2i", 0.4176, 0.3459, 0.3741], ["S", "2i", 0.1503, 0.8308, 0.5779], ["S", "2i", 0.359, 0.2668, 0.0504]], "relaxed_in": "r²SCAN+rVV10", "starting_structure": "a measured one from the Crystallography Open Database"}, "ground_state": {"method": "r²SCAN+rVV10", "program": "dft", "energy_above_hull_meV_per_atom": 221, "magnetic_order": "ferromagnetic", "kind_of_order_is_decided_in_this_method": false}, "notes_on_the_results": {"notes": ["Where the gap without exact exchange is narrow or closed, as it is here, HSE06's electronic permittivity can be far off.", "The remaining notes are on the crystal's structure and ground state.", "The magnetic order is undecided, since the lowest states are too close to rank with confidence."]}, "run_times": {"this_property": ["HSE06 single point (41 atoms, 24 k-points, spin-polarised): 2.6 min on 16 vCPUs (Intel Xeon).", "HSE06 DFPT permittivity and Born charges with their ground state (41 atoms, 24 k-points, further k-points of its own for the field's response, spin-polarised): 7.5 min on 32 vCPUs (AMD EPYC).", "Together these used 4.7 vCPU-hours."]}}